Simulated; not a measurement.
{"formula": "HfO2", "space_group": "Pmn2_1", "property": "lattice thermal conductivity", "of": {"temperature_K": 600}, "method": {"name": "the phonons' Boltzmann equation with three-phonon, four-phonon and isotope scattering, and wave-like tunnelling between branches, on forces from r²SCAN", "program": "The DFT code, phono3py 4.13 and FourPhonon 1.3, with our own scripts for the force constants", "known_error": "In our test of r²SCAN near 300 K on 7 crystals with such strongly damped phonons, it was typically a factor of 1.4 from the measured value, and mostly too low."}, "notes": ["The conductivity is a mean over directions, for the perfect lattice as it is at 0 K, whether or not that survives to this temperature.", "The force constants were fitted to the forces in 244 randomly displaced supercells, with Born charges found by perturbation theory with r²SCAN.", "The strongest bonds set the cubic forces' share, which says little of a loosely held atom.", "The carriers' medians are weighted by the heat that each mode carries, and that of the free path needn't be the product of the other two. These medians follow whichever modes still carry the heat, so more scattering can raise them.", "Branches are counted from the lowest at each wavevector.", "The phonons' mesh has 2,145 wavevectors, and a listed mode's share of the heat is that of all its equivalent wavevectors together. The modes nearest Γ also stand for the longer waves that the mesh misses, so their shares, and those of the lowest frequencies, depend on the mesh.", "Tunnelling between branches is in the conductivity, and is left out of the shares of the heat and of the medians.", "Wavevectors q are in the reciprocal axes of the conventional cell.", "The values leave out spin–orbit coupling.", "The remaining notes are on the crystal's structure and ground state.", "The gap in r²SCAN is typically 20 to 30% too narrow, by our tests."], "caution": "Some of these results are doubtful; see the notes after them.", "values": {"conductivity_W_per_m_K": 6.3, "conductivity_by_axis_W_per_m_K": {"a": 7.0, "b": 5.0, "c": 6.9}, "isotopically_pure_conductivity_W_per_m_K": 6.3, "conductivity_in_100_nm_grains_W_per_m_K": 4.5, "conductivity_by_axis_within_one_100_nm_grain_W_per_m_K": {"a": 4.8, "b": 3.9, "c": 4.9}, "frequency_below_which_heat_is_carried_in_100_nm_grains_cm-1": {"50%": 107, "90%": 402}, "percent_of_heat_by_the_lowest_three_branches_in_100_nm_grains": 59, "lattice_thermal_diffusivity_mm2_per_s": 1.8, "isochoric_heat_capacity_MJ_per_m3_K": 3.43, "heat_carriers": {"median_free_path_nm": 18, "median_speed_km_per_s": 3.2, "median_lifetime_ps": 5.4, "percent_of_heat_capacity_that_carries_half_the_heat": 0.89}, "frequency_below_which_heat_is_carried_cm-1": {"50%": 75, "90%": 349}, "percent_of_heat_by_frequency_cm-1": {"0 to 50": 33, "50 to 100": 30, "100 to 150": 14, "150 to 200": 6, "200 to 250": 2, "250 to 300": 3, "300 to 350": 3, "350 to 400": 3, "400 to 450": 3, "over 450": 4}, "percent_of_heat_by_branch": {"1": 17, "2": 29, "3": 24, "4": 8, "5": 4, "6": 1, "7 to 18": 17}, "modes_that_carry_the_most_heat": [{"branch": 2, "at": "q = (1/15, 0, 0)", "equivalent_wavevectors": 2, "frequency_cm-1": 26, "speed_km_per_s": 3.8, "lifetime_ps": 200, "percent_of_heat": 5.2}, {"branch": 2, "at": "q = (0, 0, 1/13)", "equivalent_wavevectors": 2, "frequency_cm-1": 27, "speed_km_per_s": 3.8, "lifetime_ps": 160, "percent_of_heat": 4.4}, {"branch": 3, "at": "q = (1/15, 0, 1/13)", "equivalent_wavevectors": 4, "frequency_cm-1": 63, "speed_km_per_s": 6.5, "lifetime_ps": 21, "percent_of_heat": 2.9}, {"branch": 2, "at": "q = (1/15, 1/11, 0)", "equivalent_wavevectors": 4, "frequency_cm-1": 31, "speed_km_per_s": 3.5, "lifetime_ps": 61, "percent_of_heat": 2.3}, {"branch": 3, "at": "q = (1/15, 0, 0)", "equivalent_wavevectors": 2, "frequency_cm-1": 40, "speed_km_per_s": 6.1, "lifetime_ps": 31, "percent_of_heat": 2.1}, {"branch": 3, "at": "q = (0, 0, 1/13)", "equivalent_wavevectors": 2, "frequency_cm-1": 40, "speed_km_per_s": 5.7, "lifetime_ps": 28, "percent_of_heat": 1.8}, {"branch": 3, "at": "q = (1/15, 1/11, 1/13)", "equivalent_wavevectors": 8, "frequency_cm-1": 69, "speed_km_per_s": 6.0, "lifetime_ps": 8.4, "percent_of_heat": 1.7}, {"branch": 1, "at": "q = (1/15, 1/11, 0)", "equivalent_wavevectors": 4, "frequency_cm-1": 30, "speed_km_per_s": 3.3, "lifetime_ps": 45, "percent_of_heat": 1.5}], "heat_capacity_weighted_anharmonic_linewidth_percent_of_frequency": 4.4, "cubic_forces_at_classical_thermal_displacements_percent_of_harmonic": 17, "four_phonon_percent_of_heat_carrying_phonons_scattering": 8, "tunnelling_percent_of_conductivity": 7}, "structure": {"cell": {"a": 3.423, "b": 5.161, "c": 3.785}, "sites": [["Hf", "2a", 0, 0.238, 0], ["O", "2a", 0, 0.0554, 0.4931], ["O", "2a", 0, 0.569, 0.3456]], "relaxed_in": "r²SCAN", "starting_structure": "a calculated one from the Open Quantum Materials Database"}, "ground_state": {"method": "r²SCAN", "program": "dft", "energy_above_hull_meV_per_atom": 41, "magnetic_order": "none"}, "notes_on_the_results": {"notes": ["The conductivity would be 9% higher without four-phonon scattering, and 1% lower in the relaxation-time approximation.", "Our own correction for the longest sound waves, which phono3py's mesh samples poorly, gives 13% of the conductivity.", "The grains' walls are taken to scatter every phonon. The conductivity in grains includes 0.43 W/(m K) of tunnelling, which was calculated again with the walls' scattering added to the modes' widths. The values by axis within one grain include tunnelling.", "Tunnelling isn't calculated again for the mean values without four-phonon scattering and with one isotope of each element, but is held at 0.43 W/(m K).", "By the fitted force constants, the lowest optical mode at Γ is 117 cm⁻¹, moving the atoms mostly along a, with 98% of its kinetic energy on Hf; and the lowest mode of the waves that double the cell, at q = (0, 1/2, 0), is 73 cm⁻¹, moving the atoms mostly along a, with 94% of its kinetic energy on Hf. A mode can be low because its atoms are heavy, so these shares needn't show which atom is held most loosely.", "At 600 K its phonons are strongly damped. Heat then also shifts their frequencies, which is left out, and can change the value by a third or more.", "A separate calculation of its harmonic spectrum, by frozen waves, found no imaginary mode at its own wavevectors.", "The remaining notes are on the crystal's structure and ground state.", "The crystal lies 41 meV per atom above another structure of this formula, a measured one (COD 1528988) in space group P2_1/c."]}, "run_times": {"this_property": ["Drawing of randomly displaced supercells: 2 s on 4 vCPUs (AMD EPYC).", "r²SCAN single point, 248 runs: from 8 s (24 atoms, 2×2×2 k-mesh) to 33 s (30 atoms, 16 k-points) on 4 vCPUs (Intel Xeon), summing to 68 min.", "r²SCAN DFPT permittivity and Born charges with their ground state (6 atoms, 144 k-points, further k-points of its own for the field's response): 18 s on 4 vCPUs (Intel Xeon).", "phono3py and FourPhonon, phonon Boltzmann transport with three-phonon scattering and randomly sampled four-phonon processes, after a fit of force constants to given forces (6 atoms, 2,145 three-phonon q-points): 4.0 min on 16 vCPUs (Intel Xeon).", "Together these used 5.6 vCPU-hours."]}}